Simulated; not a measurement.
{"formula": "Sc4ZrIn3", "space_group": "I4/mmm", "property": "orbital make-up of the electronic states", "method": {"name": "r²SCAN, with Löwdin's projections of the states", "program": "our DFT code", "known_error": "In our tests on 61 crystals, our DFT code and VASP agreed within 0.05 eV on a centre and 1 point on a share nine times in ten, but another choice of orbitals often changes a share by 10 to 60% of itself, and typically moves a centre by 0.1 eV, or by 0.3 for an early metal's d and 0.7 for a metal's p."}, "notes": ["Our DFT code projects the states on free atoms' orbitals, made orthogonal by Löwdin's method, and our own script averages over energy, so counts and shares are approximate.", "A shell's centre is the mean energy of the middle 80% of its filled states, over all its element's atoms, and its marks are the means around their 10% and 90% points. Its count includes its share of the bonds, so a formally empty shell has one too.", "Energies are from the Fermi level, and states are counted down to −17 eV. A shell may have gaps between its marks, so its centre is a mean and needn't be a level. Weight in a distant band can pull a mark far out, and the centre too.", "Densities of states are of both spins, and are converged to about 5%, except beside narrow peaks and in dips. Those at the Fermi level are averaged over about 0.1 eV, so beside a steep edge they take in its tail.", "The rest of the states lies in shells that aren't named, such as most elements' outer s, or in no orbital, as between the atoms. Most metals' empty p shells aren't projected on, so their neighbours' counts and shares take in part of that weight.", "The d shell of Sc is wide enough to take in part of the neighbours' states, so its weight in the filled states and at the Fermi level can be too high.", "These states are calculated without spin–orbit coupling, which would split In 5p."], "values": {"filled_shells": {"Sc 3d": {"electrons_per_atom": 1.8, "centre_eV": -1.3, "lower_mark_eV": -4.1, "upper_mark_eV": -0.2}, "Zr 4d": {"electrons_per_atom": 3.3, "centre_eV": -1.0, "lower_mark_eV": -3.1, "upper_mark_eV": -0.3}, "In 5s": {"electrons_per_atom": 1.2, "centre_eV": -5.93, "lower_mark_eV": -7.8, "upper_mark_eV": -3.0}, "In 5p": {"electrons_per_atom": 2.6, "centre_eV": -2.34, "lower_mark_eV": -5.4, "upper_mark_eV": -0.8}}, "states_at_the_fermi_level_per_eV_per_atom": 0.84, "mean_states_per_eV_per_atom_in_ranges_from_the_fermi_level": {"−1.5 to 0 eV": 0.81, "−0.3 to 0 eV": 0.71, "0 to 0.3 eV": 0.99, "0 to 1.5 eV": 0.92}, "shares_at_the_fermi_level_percent": {"Sc 3d": 62, "Zr 4d": 16, "In 5p": 13, "In 5s": 1, "the rest": 9}, "states_at_the_fermi_level_per_eV_per_atom_of_its_element": {"Sc 3d": 1.04, "Zr 4d": 1.05, "In 5s": 0.019, "In 5p": 0.29}}, "structure": {"cell": {"a": 4.572, "c": 17.235}, "sites": [["Sc", "8g", 0, 0.5, 0.1273], ["Zr", "2a", 0, 0, 0], ["In", "2b", 0, 0, 0.5], ["In", "4e", 0, 0, 0.2502]], "relaxed_in": "r²SCAN", "starting_structure": "a calculated one from the Alexandria database"}, "ground_state": {"method": "r²SCAN", "program": "our DFT code", "energy_above_hull_meV_per_atom": 62, "magnetic_order": "none"}, "notes_on_the_results": {"notes": ["Within 1.5 eV of the Fermi level the density of states, per eV and atom and averaged over about 0.1 eV, is highest (1.48) at the lower end of that range. Within 1.5 eV of the Fermi level it is lowest (0.36) at −0.95 eV."]}, "run_times": {"this_property": ["Our DFT code, r²SCAN single point with density of states (8 atoms, 8×8×8 k-mesh, 15×15×15 k-mesh for the density of states): 14 s on 16 vCPUs (AMD EPYC)."]}}